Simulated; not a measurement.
{"material": "amorphous SiO₂/largely crystalline HfO₂ with an oxide layer of 50% In and 50% Ti", "family": "dipole layers between amorphous silica and largely crystalline hafnia", "design": {"dopant": "In", "codopant": "Ti", "share": 50}, "added_cations_1e14_per_cm2": {"In": 3.63, "Ti": 3.63}, "method": "Learned potentials made this structure. NEP89 quenched the two films, and PET-MAD relaxed them, and then, with every mass set to 25 u, melted the middle of the stack at 5000 K, held it at 3200 K for 4.5 ps, cooled it to 1400 K in 9 ps and then to 100 K, and relaxed it. r²SCAN at 500 eV (PAW, Γ point, dipole correction) then relaxed it for up to 12 steps, towards 0.12 eV/Å. Atoms tagged 0 stayed where the potentials put them, and those tagged 2 moved as one body. The undoped stacks' and crystalline oxides' values were calculated beforehand in the DFT code, with the same PAW files. A threshold shift is the vacuum step of a blank, which is the same stack with a layer of HfO₂, less this stack's.", "check_against_measurements": "This method missed its check: for six elements, differences between mean shifts were 0.32 V off, where 0.25 was allowed and predicting no change gives 0.44. That supports a large change's direction, and not its size. The other quantities are unchecked. No measured shift was compared for In. Measured with Ti alone, in other stacks: about +0.25 V for 1 nm of its oxide (Maeng et al., Applied Physics Letters 96, 082905, 2010).", "limits": "There is no silicon channel, gate metal or fixed charge, and the layer was put at the interface by hand. The potentials have no explicit long-range electrostatics. PET-MAD's energies favour large dipoles more than r²SCAN's do, so it probably exaggerates differences between layers. The slab's free faces can set its gap. The melt's height is fixed by an assumed volume for each oxide, which the added thickness mostly repeats.", "note": "This is one small glass. Its step scatters from glass to glass by 0.6 to 1.2 V, depending on the layer, so only the mean of many is a prediction. A state's shares are as the DFT code divides it among the atoms, and another division would give other shares.", "zero_of_the_shifts": "The blank only adds HfO₂ to HfO₂, which should shift nothing, yet its vacuum step lies 0.26 ± 0.05 V from that of the stack with no layer, for an unknown cause. So the zero of these shifts is unsure by about that much, and those from the blank were mostly more negative than the measured ones. This layer's mean shift is negative from the blank and positive from the stack with no layer, so the calculation doesn't show which way it moves a threshold.", "threshold_shift_of_all_cells_V": {"mean": -0.048, "standard_error": 0.059, "cells": 126, "mean_from_the_stack_with_no_layer": 0.223}, "r2SCAN": {"vacuum_step_hafnia_less_silica_eV": -0.962, "slab_gap_eV": 3.83, "highest_filled_state_shares": {"Si": 0.0, "O": 0.95, "Hf": 0.04, "Ti": 0.0, "In": 0.0}, "lowest_empty_state_shares": {"Si": 0.03, "O": 0.51, "Hf": 0.05, "Ti": 0.1, "In": 0.3}, "threshold_shift_V": -0.951, "largest_force_left_eV_per_angstrom": 0.118, "dopants": {"In": {"effective_coordination_number": 4.73, "oxygen_bond_angstrom": 2.113, "share_of_its_oxygens_on_Si": 0.38, "share_of_its_oxygens_on_Hf": 0.56}, "Ti": {"effective_coordination_number": 3.82, "oxygen_bond_angstrom": 1.828, "share_of_its_oxygens_on_Si": 0.4, "share_of_its_oxygens_on_Hf": 0.27}}, "Si_O_Si_bridges": 41, "oxygens_on_one_Si": 14, "O_O_bonds": 0}, "structure_from_the_learned_potentials": {"cell_angstrom": [10.5, 10.5, 29.0], "elements": "Si Si O O O O Si Si O Si Si Si O O Si O O O O O Si Si Si O Si Si O O Si Si O Si O O O O O Si Si O O O O O O O O O O O Si O Si O O O Si O O O Si O O O O O O O O Si Si O O O O O O O O Hf Hf O Hf Hf O O Hf O O Hf Hf O O O Hf O O O O O O O Hf O O Hf Hf Hf Hf O O Hf Hf O O O Hf Hf O O O O O O Hf O O Hf Hf O O O O Hf O O Hf O O O Hf O Hf O O O Ti O O O O O In In In O O O In O O O Ti Ti O Ti", "tags": "0101000101110111110101010110000011101111000110111011010110100001100110101222221122222221122112121212111111122221122122211121221212122111112211111111111111111111111111", "positions_angstrom": [[0.085, 1.847, 6.235], [1.112, 8.194, 9.266], [5.733, 1.923, 8.898], [1.591, 1.578, 10.851], [9.48, 2.924, 5.604], [9.494, 8.159, 6.175], [8.336, 3.964, 6.231], [9.017, 9.573, 11.641], [6.788, 7.422, 5.945], [2.693, 2.784, 11.091], [6.955, 2.083, 9.951], [3.893, 0.716, 12.766], [6.843, 3.628, 5.656], [3.45, 7.744, 12.07], [3.418, 8.82, 10.899], [1.793, 4.003, 11.582], [6.164, 4.762, 15.017], [8.511, 8.712, 10.389], [8.656, 5.58, 6.126], [9.911, 0.468, 14.311], [0.212, 9.227, 6.526], [0.03, 1.868, 11.186], [4.4, 2.756, 8.503], [1.253, 4.146, 14.427], [8.275, 7.118, 6.607], [8.803, 7.28, 9.678], [1.83, 9.028, 10.475], [4.267, 8.167, 5.164], [3.259, 9.254, 5.914], [3.869, 7.798, 8.282], [1.657, 8.867, 5.803], [5.261, 3.991, 5.917], [8.602, 3.424, 18.134], [7.367, 3.534, 10.568], [9.215, 4.786, 12.378], [4.216, 2.88, 5.292], [3.926, 10.228, 11.483], [9.33, 1.911, 13.99], [7.866, 4.838, 11.461], [3.546, 3.222, 9.783], [1.594, 2.156, 5.686], [10.28, 0.24, 6.039], [2.362, 7.375, 8.71], [4.447, 8.271, 9.735], [9.747, 0.438, 11.177], [8.092, 7.309, 8.227], [6.519, 1.135, 11.174], [3.727, 2.229, 12.211], [8.256, 1.555, 9.146], [3.715, 9.208, 7.484], [10.043, 2.723, 18.421], [8.151, 6.019, 10.386], [5.203, 6.975, 5.843], [6.826, 7.428, 14.043], [8.313, 3.641, 7.811], [6.539, 5.217, 12.286], [6.804, 0.775, 12.705], [0.012, 2.103, 7.837], [10.43, 7.164, 9.662], [4.516, 6.73, 7.283], [3.172, 1.799, 5.963], [5.078, 5.465, 5.217], [3.427, 1.845, 7.574], [1.314, 6.252, 12.695], [10.027, 3.034, 10.142], [3.462, 0.288, 5.407], [4.916, 3.97, 7.53], [2.726, 0.335, 13.833], [7.782, 1.831, 13.401], [9.313, 2.744, 8.705], [2.729, 6.855, 13.204], [0.502, 9.185, 8.145], [2.599, 0.39, 18.165], [4.363, 4.273, 22.023], [1.886, 2.518, 23.781], [4.695, 6.023, 23.835], [9.945, 2.516, 23.836], [1.886, 6.02, 23.782], [6.07, 2.5, 16.73], [1.793, 7.694, 16.405], [3.252, 9.52, 22.308], [7.135, 9.522, 23.78], [5.84, 7.769, 23.41], [0.588, 4.265, 23.411], [4.362, 0.771, 22.024], [1.835, 7.771, 21.822], [0.588, 7.767, 23.41], [5.102, 0.869, 18.467], [2.841, 7.906, 18.169], [0.591, 0.766, 23.411], [8.503, 9.519, 22.308], [0.672, 3.664, 17.684], [8.245, 5.663, 16.735], [9.615, 0.768, 22.023], [4.58, 2.842, 18.144], [7.085, 7.766, 21.823], [5.658, 4.713, 18.359], [1.886, 9.518, 23.781], [10.343, 1.124, 18.18], [7.137, 6.022, 23.782], [0.312, 2.762, 19.908], [2.95, 9.492, 20.231], [7.267, 4.098, 19.653], [9.421, 7.949, 15.364], [8.208, 2.377, 20.283], [1.446, 7.848, 19.729], [1.663, 4.348, 19.727], [3.251, 6.022, 22.308], [5.838, 0.769, 23.41], [4.694, 9.519, 23.835], [7.133, 2.518, 23.78], [4.235, 9.523, 18.627], [9.446, 9.738, 18.466], [9.946, 6.017, 23.833], [1.835, 4.27, 21.825], [5.428, 7.622, 18.488], [8.502, 2.516, 22.309], [8.502, 6.017, 22.308], [4.692, 2.523, 23.836], [8.314, 9.551, 20.174], [3.063, 4.313, 18.236], [4.485, 9.821, 16.513], [9.613, 4.265, 22.024], [0.279, 8.15, 17.896], [3.252, 2.522, 22.308], [7.085, 0.769, 21.824], [8.27, 8.078, 18.044], [5.837, 4.271, 23.412], [1.956, 4.348, 16.252], [7.082, 4.271, 21.825], [7.848, 6.021, 20.109], [1.835, 0.772, 21.823], [9.613, 7.768, 22.021], [7.066, 7.895, 19.661], [0.406, 9.643, 19.914], [3.171, 6.07, 20.108], [6.761, 0.862, 19.767], [2.199, 7.886, 14.369], [4.364, 7.771, 22.022], [9.945, 9.517, 23.835], [1.558, 0.897, 19.727], [0.602, 6.028, 19.691], [4.134, 6.106, 18.278], [5.781, 2.72, 19.836], [9.23, 2.919, 15.217], [7.74, 0.376, 18.042], [9.389, 6.919, 16.872], [7.406, 9.893, 15.222], [9.827, 8.719, 12.755], [1.369, 9.661, 15.983], [7.641, 9.85, 12.555], [0.607, 6.074, 16.417], [2.846, 0.604, 16.035], [0.876, 9.588, 13.956], [6.267, 0.442, 16.487], [5.381, 0.636, 13.482], [3.903, 5.89, 13.715], [5.78, 9.541, 20.002], [7.618, 3.806, 16.105], [3.168, 2.622, 16.384], [3.19, 6.058, 16.442], [2.933, 2.487, 20.094], [5.787, 5.885, 13.788], [8.111, 8.648, 14.25], [10.303, 2.461, 12.705], [0.568, 4.604, 12.811]]}, "structure_after_r2SCAN": {"cell_angstrom": [10.5, 10.5, 29.0], "elements": "Si Si O O O O Si Si O Si Si Si O O Si O O O O O Si Si Si O Si Si O O Si Si O Si O O O O O Si Si O O O O O O O O O O O Si O Si O O O Si O O O Si O O O O O O O O Si Si O O O O O O O O Hf Hf O Hf Hf O O Hf O O Hf Hf O O O Hf O O O O O O O Hf O O Hf Hf Hf Hf O O Hf Hf O O O Hf Hf O O O O O O Hf O O Hf Hf O O O O Hf O O Hf O O O Hf O Hf O O O Ti O O O O O In In In O O O In O O O Ti Ti O Ti", "tags": "0101000101110111110101010110000011101111000110111011010110100001100110101222221122222221122112121212111111122221122122211121221212122111112211111111111111111111111111", "positions_angstrom": [[0.085, 1.847, 6.235], [1.105, 8.184, 9.262], [5.733, 1.923, 8.898], [1.586, 1.586, 10.874], [9.48, 2.924, 5.604], [9.494, 8.159, 6.175], [8.336, 3.964, 6.231], [9.038, 9.563, 11.69], [6.788, 7.422, 5.945], [2.701, 2.776, 11.119], [6.956, 2.084, 9.957], [3.894, 0.697, 12.799], [6.843, 3.628, 5.656], [3.419, 7.727, 12.095], [3.396, 8.801, 10.92], [1.828, 4.005, 11.65], [6.2, 4.798, 15.107], [8.547, 8.684, 10.44], [8.656, 5.58, 6.126], [9.922, 0.488, 14.374], [0.212, 9.227, 6.526], [0.025, 1.868, 11.208], [4.4, 2.756, 8.503], [1.275, 4.132, 14.513], [8.275, 7.118, 6.607], [8.803, 7.265, 9.686], [1.811, 9.006, 10.481], [4.267, 8.167, 5.164], [3.259, 9.254, 5.914], [3.869, 7.798, 8.282], [1.657, 8.867, 5.803], [5.261, 3.991, 5.917], [8.65, 3.445, 18.237], [7.373, 3.53, 10.591], [9.243, 4.766, 12.388], [4.216, 2.88, 5.292], [3.891, 10.208, 11.515], [9.33, 1.922, 14.019], [7.889, 4.828, 11.486], [3.548, 3.203, 9.797], [1.594, 2.156, 5.686], [10.28, 0.24, 6.039], [2.362, 7.375, 8.71], [4.427, 8.264, 9.75], [9.734, 0.441, 11.208], [8.092, 7.309, 8.227], [6.543, 1.127, 11.181], [3.732, 2.208, 12.234], [8.253, 1.558, 9.141], [3.715, 9.208, 7.484], [10.092, 2.741, 18.54], [8.15, 6.008, 10.401], [5.203, 6.975, 5.843], [6.871, 7.428, 14.107], [8.313, 3.641, 7.811], [6.583, 5.211, 12.35], [6.816, 0.764, 12.715], [0.012, 2.103, 7.837], [10.428, 7.138, 9.634], [4.516, 6.73, 7.283], [3.172, 1.799, 5.963], [5.078, 5.465, 5.217], [3.427, 1.845, 7.574], [1.32, 6.242, 12.793], [10.026, 3.026, 10.149], [3.462, 0.288, 5.407], [4.916, 3.97, 7.53], [2.755, 0.327, 13.903], [7.794, 1.822, 13.415], [9.313, 2.744, 8.705], [2.74, 6.86, 13.274], [0.502, 9.185, 8.145], [2.646, 0.412, 18.282], [4.415, 4.292, 22.147], [1.938, 2.537, 23.905], [4.747, 6.042, 23.959], [9.997, 2.535, 23.96], [1.938, 6.04, 23.906], [6.102, 2.515, 16.844], [1.842, 7.707, 16.504], [3.304, 9.539, 22.432], [7.187, 9.541, 23.904], [5.892, 7.788, 23.534], [0.641, 4.284, 23.535], [4.415, 0.79, 22.148], [1.887, 7.79, 21.946], [0.64, 7.786, 23.534], [5.152, 0.889, 18.604], [2.897, 7.921, 18.274], [0.643, 0.785, 23.535], [8.555, 9.538, 22.432], [0.718, 3.669, 17.784], [8.3, 5.68, 16.795], [9.667, 0.786, 22.147], [4.619, 2.86, 18.278], [7.137, 7.786, 21.947], [5.705, 4.729, 18.48], [1.938, 9.537, 23.905], [10.391, 1.138, 18.318], [7.189, 6.041, 23.906], [0.361, 2.795, 20.028], [3.01, 9.508, 20.348], [7.316, 4.12, 19.768], [9.46, 8.015, 15.455], [8.269, 2.395, 20.394], [1.514, 7.866, 19.845], [1.72, 4.368, 19.848], [3.304, 6.041, 22.432], [5.89, 0.788, 23.534], [4.746, 9.538, 23.959], [7.185, 2.537, 23.904], [4.299, 9.537, 18.752], [9.507, 9.741, 18.589], [9.998, 6.036, 23.957], [1.887, 4.288, 21.949], [5.478, 7.628, 18.632], [8.554, 2.535, 22.433], [8.554, 6.036, 22.432], [4.744, 2.542, 23.96], [8.375, 9.56, 20.293], [3.109, 4.335, 18.344], [4.537, 9.838, 16.639], [9.665, 4.284, 22.148], [0.334, 8.157, 18.002], [3.304, 2.541, 22.432], [7.137, 0.788, 21.948], [8.324, 8.085, 18.158], [5.889, 4.29, 23.536], [1.988, 4.36, 16.339], [7.134, 4.29, 21.949], [7.894, 6.038, 20.228], [1.887, 0.791, 21.947], [9.665, 7.787, 22.145], [7.122, 7.908, 19.781], [0.465, 9.652, 20.034], [3.229, 6.089, 20.226], [6.821, 0.88, 19.888], [2.223, 7.889, 14.452], [4.416, 7.79, 22.146], [9.997, 9.536, 23.959], [1.608, 0.915, 19.844], [0.67, 6.05, 19.807], [4.178, 6.124, 18.383], [5.842, 2.737, 19.955], [9.226, 2.955, 15.227], [7.788, 0.366, 18.152], [9.426, 6.951, 16.946], [7.398, 9.912, 15.268], [9.853, 8.744, 12.826], [1.413, 9.676, 16.081], [7.652, 9.838, 12.586], [0.641, 6.102, 16.497], [2.897, 0.615, 16.138], [0.893, 9.604, 14.059], [6.327, 0.458, 16.602], [5.393, 0.613, 13.48], [3.929, 5.91, 13.78], [5.844, 9.561, 20.119], [7.644, 3.815, 16.203], [3.197, 2.639, 16.49], [3.227, 6.07, 16.543], [2.987, 2.507, 20.207], [5.822, 5.888, 13.848], [8.133, 8.669, 14.319], [10.314, 2.454, 12.736], [0.592, 4.584, 12.882]]}, "run_times": ["melt and quench of 2 cells with the learned potential PET-MAD, 64 runs (166 atoms): 2,006 to 6,057 s each on 4 vCPUs (AMD EPYC, Intel Xeon).", "r²SCAN relaxation, 127 runs (166 atoms): 87 to 971 s each on 16 vCPUs (AMD EPYC, Intel Xeon).", "HSE06 single point, 4 runs (166 atoms): 554 to 1,938 s each on 16 vCPUs (AMD EPYC, Intel Xeon)."]}